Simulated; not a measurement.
{"formula": "AgTeSe4", "space_group": "P2/c", "property": "electric field gradients and quadrupole couplings", "method": {"name": "r²SCAN+rVV10", "program": "dft", "known_error": "In our tests on 74 crystals, 83 quadrupole couplings of various elements lay typically 10% from the measured ones, and within 25% four times in five, though small ones can be far off."}, "notes": ["The gradients are for atoms at rest. Vzz is the tensor's principal value of largest size. A site's number counts its element's sites in the structure's order.", "Spin–orbit coupling is left out, which can move the gradients at and beside Te. In our tests it moved some heavy elements' by next to nothing, and Bi's in Bi₂Se₃ by over half."], "caution": "Some of these results are doubtful; see the notes after them.", "values": {"sites": {"Ag": {"Vzz_1e21_V_per_m2": -5.4, "asymmetry": 0.47, "Vzz_axis": "at 28° to its shortest bond (to Se)"}, "Te": {"Vzz_1e21_V_per_m2": -72.0, "asymmetry": 0.08}, "Se1": {"Vzz_1e21_V_per_m2": 38.9, "asymmetry": 0.4}, "Se2": {"Vzz_1e21_V_per_m2": 39.8, "asymmetry": 0.9}}}, "structure": {"cell": {"a": 5.375, "b": 7.66, "c": 8.228, "beta": 106.83}, "sites": [["Ag", "2e", 0, 0.2958, 0.25], ["Te", "2f", 0.5, 0.8135, 0.25], ["Se", "4g", 0.1854, 0.0855, 0.0514], ["Se", "4g", 0.3003, 0.4532, 0.5212]], "relaxed_in": "r²SCAN+rVV10", "starting_structure": "a calculated one from the Alexandria database"}, "ground_state": {"method": "r²SCAN+rVV10", "program": "dft", "energy_above_hull_meV_per_atom": 119, "magnetic_order": "none"}, "notes_on_the_results": {"notes": ["By Löwdin's projections, Ag's d orbitals hold 9.85 electrons, and dxy + dx²−y² − (dxz + dyz)/2 − dz² is +0.02, with z along the axis of Vzz. These counts move charge from anions to cations, so they compare only between sites with like neighbours, and to about 0.03 electron. A positive imbalance makes Vzz more positive, but uneven p orbitals, which aren't counted, often outweigh it.", "At Te, Se1 and Se2, a coarser mesh of k-points may change the gradient by up to a quarter, or by 0.04 × 10²¹ V/m² where it is small.", "Where the asymmetry is near 1, Vzz's sign and axis say little."]}, "run_times": {"this_property": ["r²SCAN+rVV10 single point with electric field gradients, 2 runs (12 atoms): 22 s (280 k-points) and 31 s (576 k-points) on 16 vCPUs (AMD EPYC).", "r²SCAN+rVV10 single point (12 atoms, 280 k-points): 29 s on 16 vCPUs (AMD EPYC).", "Together these used 22 vCPU-minutes."]}}